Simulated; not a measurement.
{"formula": "YInO3", "space_group": "P6_3cm", "property": "Seebeck coefficient against doping and temperature", "of": {"carriers": "holes"}, "method": {"name": "Boltzmann equation at a constant relaxation time, on HSE06's bands with spin–orbit coupling, as our own script fitted them to its levels and r²SCAN's", "program": "The DFT code and BoltzTraP2 26.3.1", "known_error": "In our only tests with gaps over 1 eV in r²SCAN, on three oxides and TiCoSb, whose gaps reach 2.2 eV, it fell short of all 14 measured coefficients, typically by a third. Our checks add no k-points between the lines that a note describes, so a value can occasionally be off by several times what they show, above all where many bands cross near an edge, as in a supercell."}, "notes": ["Each mass is that of one parabolic band with as many holes and the same conductivity or Seebeck coefficient.", "The values without an axis are for grains of all orientations side by side.", "While one sign of carrier conducts, the coefficient depends on how the relaxation time changes with energy, and not on its length. The second set of values has scattering in proportion to the density of states, which in doped crystals missed measurements by more, nearly always falling short, and sometimes had the wrong sign.", "Doping only moves the Fermi level in the static crystal's bands, which is crude at 10²¹ per cm³. Phonon drag and polarons are left out, and whether the crystal can be so doped or so heated isn't calculated.", "The remaining notes are on the crystal's structure and ground state.", "The gap in r²SCAN is typically 20 to 30% too narrow, by our tests."], "caution": "Some of these results are doubtful; see the notes after them.", "structure": {"cell": {"a": 6.288, "c": 12.27}, "sites": [["Y", "2a", 0, 0, 0], ["Y", "4b", "1/3", "2/3", 0.0356], ["In", "6c", 0.3334, 0, 0.2702], ["O", "2a", 0, 0, 0.3022], ["O", "4b", "1/3", "2/3", 0.2422], ["O", "6c", 0.3059, 0, 0.0991], ["O", "6c", 0.3622, 0, 0.4397]], "relaxed_in": "r²SCAN", "starting_structure": "a measured one from the Crystallography Open Database"}, "values": {"net_doping_per_cm3": [1e+18, 1e+19, 1e+20, 1e+21], "seebeck_coefficient_microvolt_per_K": {"300 K": [734, 536, 340, 159], "600 K": [812, 614, 416, 220], "900 K": [847, 649, 450, 252]}, "seebeck_coefficient_with_scattering_by_density_of_states_microvolt_per_K": {"300 K": [681, 483, 287, 115], "600 K": [775, 577, 379, 190], "900 K": [819, 620, 422, 227]}, "seebeck_coefficient_by_axis_microvolt_per_K": {"a": {"300 K": [710, 511, 315, 138], "600 K": [800, 602, 404, 212], "900 K": [842, 644, 446, 250]}, "c": {"300 K": [754, 556, 359, 172], "600 K": [820, 621, 423, 225], "900 K": [850, 651, 453, 254]}}, "conductivity_over_relaxation_time_1e18_per_ohm_m_s": {"300 K": [0.013, 0.12, 1.2, 11], "600 K": [0.01, 0.1, 1.0, 9.6], "900 K": [0.0084, 0.084, 0.83, 8.0]}, "conductivity_over_relaxation_time_by_axis_1e18_per_ohm_m_s": {"a": {"300 K": [0.0083, 0.083, 0.81, 6.5], "600 K": [0.0057, 0.057, 0.57, 5.2], "900 K": [0.0046, 0.046, 0.45, 4.3]}, "c": {"300 K": [0.021, 0.21, 2.1, 21], "600 K": [0.019, 0.19, 1.9, 18], "900 K": [0.016, 0.16, 1.6, 15]}}, "fermi_level_below_the_valence_band_top_eV": {"300 K": [-0.16, -0.1, -0.04, 0.04], "600 K": [-0.38, -0.26, -0.14, -0.01], "900 K": [-0.61, -0.43, -0.25, -0.07]}, "conductivity_mass_in_electron_masses": {"300 K": [2.3, 2.3, 2.3, 2.5], "600 K": [2.8, 2.8, 2.8, 2.9], "900 K": [3.4, 3.4, 3.4, 3.5]}, "seebeck_mass_in_electron_masses": {"300 K": [6.5, 6.5, 6.5, 6.7], "600 K": [5.9, 5.9, 5.9, 5.7], "900 K": [5.2, 5.1, 5.1, 5.0]}, "highest_power_factor_over_relaxation_time_1e10_W_per_m_K2_s": {"300 K": 29, "600 K": 46, "900 K": 51}, "doping_at_that_power_factor_per_cm3": {"300 K": 1e+21, "600 K": 1e+21, "900 K": 1e+21}, "seebeck_coefficient_at_that_power_factor_microvolt_per_K": {"300 K": 159, "600 K": 220, "900 K": 252}, "gap_of_these_bands_eV": 3.57}, "ground_state": {"method": "r²SCAN", "program": "dft", "energy_above_hull_meV_per_atom": 4, "magnetic_order": "none"}, "notes_on_the_results": {"notes": ["The bands are r²SCAN's, corrected by a fit to HSE06's own levels at 36 k-points. Near the edges the fit misses a point that is left out of it by about 5 meV, on average.", "The bands have a gap of 3.57 eV, against a gap of 2.64 eV in r²SCAN with spin–orbit coupling.", "The sums count the calculated bands' states within 1.2 eV of the band edges, with BoltzTraP2's limit on the Fermi function's argument (fd._FD_XMAX) set to 60. For the second set, our script finds the mean squared velocity at each energy in bins of 0.005 meV, on up to eight randomly shifted k-meshes.", "BoltzTraP2 interpolated the bands from 168 k-points that symmetry leaves distinct, and misses further points near the edges by about 3 meV. The crystal's lattice planes lie up to 12.3 Å apart, so each k-point near a band edge was put on a line of 12 across the zone, at right angles to those planes. As a check, the sums were repeated with lines of half as many, and with a Fourier series that is smoother from one line to the next, each time with other random shifts. That changes the given tables of Seebeck coefficients and conductivities by 4% or less, with a coefficient's size taken as at least 86 μV/K and at most 500.", "The highest power factor is sought among the dopings of 10¹⁷ to 10²¹ per cm³ that give the coefficient the carriers' own sign, and leave the Fermi level within 0.5 eV of the gap. At 300, 600 and 900 K it is still rising at one of those limits.", "The remaining notes are on the crystal's structure and ground state.", "Learned potentials relaxed some other structures of this formula and put them higher, and DFT didn't calculate them, so one may still be lower."]}, "run_times": {"this_property": ["r²SCAN+SOC single point with band energies, 8 runs (30 atoms, 32 k-points): from 23 s (bands at 6 k-points) to 5.2 min (bands at 51 k-points) on 16 vCPUs, summing to 11 min.", "Gaussian-process model of a hybrid's correction to the bands, 3 runs: 1 to 2 s each on 4 vCPUs (AMD EPYC), summing to 4 s.", "HSE06+SOC single point with band energies, 5 runs (30 atoms, 18 k-points, bands at 6 k-points, light settings): 8.8 to 21 min each on 16 vCPUs (AMD EPYC), summing to 63 min.", "BoltzTraP2, band interpolation and Boltzmann transport, 3 runs (30 atoms, 42 bands): from 34 s to 39 s (both of those: 168 irreducible k-points) on 4 vCPUs (Intel Xeon), summing to 1.8 min.", "Together these used 20 vCPU-hours."]}}